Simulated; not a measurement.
{"series": "On surfaces of HfF₄, a metal atom takes 2 OCH₃ in exchange for the surface's halide", "what_changes": "the face or the site", "about": "These values are gathered from the members' own records, and the series may have further members that aren't given here. A pair of members is compared in the methods that have both. The methods disagree on it if two put it in opposite orders, each by more than any stated margin, and it's otherwise too close to tell if one is within that margin. Signs are counted likewise. A percentage is null where the mean size is within the margin. Agreement between methods doesn't show that they're right.", "quantities": [{"quantity": "the energy to take up the last ligand from its acid, in eV", "methods_and_checks": ["A model of a step in thermal atomic layer etching. Materials and reagents are varied systematically, so this pair needn't be a known or workable etch. Each value is the energy of its equation's right side less the left, so a large positive one is a very unfavourable step. What isn't in square brackets is a gas. Each gas is the one written molecule, though some would condense or form dimers, as those of Al and Ga do strongly. Plane-wave PAW DFT, with no zero-point terms. Learned potentials proposed the structures, r²SCAN+rVV10 converged them, and any other method is a single point on those. RPBE has no dispersion term, so can put a state that dispersion binds, as it does a large adsorbed molecule, far too high. This sort missed our check against the temperatures at which chlorosilanes and TiCl₄ begin to etch fluoride powders, which tests only an order. Over 17 cases, the energy of an atom's whole removal from one flat face in r²SCAN+rVV10 put 28 of 38 like pairs (74%) in the measured order, where the mark was 75% and chance gives 50%. Those cases rest on seven slabs, and no other ligand or sort of surface was tested. With two or more ligands on the atom, one search alone can miss a far lower form. "], "members": [{"member": "HfF₄(-111)", "note": "[Hf with 1 OCH₃] + CH₃OH → [Hf with 2 OCH₃] + HF. This slab ends otherwise than ZrF₄'s of the same face, with two terminal F on the site for one, so their difference isn't the element's.", "r²SCAN+rVV10": 0.22, "HSE06-D3(BJ)": 0.24, "rev-vdW-DF2": 0.23, "RPBE": 0.64, "ωB97M-V": 0.22}, {"member": "HfF₄(100)", "note": "[Hf with 1 OCH₃] + CH₃OH → [Hf with 2 OCH₃] + HF.", "r²SCAN+rVV10": 0.24, "HSE06-D3(BJ)": 0.23, "rev-vdW-DF2": 0.22, "RPBE": 0.53, "ωB97M-V": 0.21}, {"member": "HfF₄(100) with one added HfF₄ unit", "note": "[Hf with 1 OCH₃] + CH₃OH → [Hf with 2 OCH₃] + HF. It starts from a rebuilt surface, 0.09 eV below the prepared one in r²SCAN+rVV10, in which the Hf atom has 6 F as neighbours. HSE06-D3(BJ), rev-vdW-DF2 and above all RPBE put the prepared surface below the rebuilt one, which shifts their values wherever only one side is rebuilt.", "r²SCAN+rVV10": 0.14, "HSE06-D3(BJ)": 0.09, "rev-vdW-DF2": 0.11, "ωB97M-V": 0.12}, {"member": "amorphous HfF₄", "note": "[Hf with 1 OCH₃] + CH₃OH → [Hf with 2 OCH₃] + HF. Its own record lists a doubt.", "r²SCAN+rVV10": 0.07, "HSE06-D3(BJ)": 0.07, "rev-vdW-DF2": 0.05, "RPBE": 0.41, "ωB97M-V": 0.05}]}, {"quantity": "the energy for the atom to leave with its ligands, in eV", "methods_and_checks": ["A model of a step in thermal atomic layer etching. Materials and reagents are varied systematically, so this pair needn't be a known or workable etch. Each value is the energy of its equation's right side less the left, so a large positive one is a very unfavourable step. What isn't in square brackets is a gas. Each gas is the one written molecule, though some would condense or form dimers, as those of Al and Ga do strongly. Plane-wave PAW DFT, with no zero-point terms. Learned potentials proposed the structures, r²SCAN+rVV10 converged them, and any other method is a single point on those. RPBE has no dispersion term, so can put a state that dispersion binds, as it does a large adsorbed molecule, far too high. This sort missed our check against the temperatures at which chlorosilanes and TiCl₄ begin to etch fluoride powders, which tests only an order. Over 17 cases, the energy of an atom's whole removal from one flat face in r²SCAN+rVV10 put 28 of 38 like pairs (74%) in the measured order, where the mark was 75% and chance gives 50%. Those cases rest on seven slabs, and no other ligand or sort of surface was tested. With two or more ligands on the atom, one search alone can miss a far lower form. "], "members": [{"member": "HfF₄(-111)", "note": "[Hf with 2 OCH₃] → [vacancy] + HfF₂(OCH₃)₂. This slab ends otherwise than ZrF₄'s of the same face, with two terminal F on the site for one, so their difference isn't the element's.", "r²SCAN+rVV10": 3.48, "HSE06-D3(BJ)": 3.28, "rev-vdW-DF2": 2.84, "RPBE": 1.18, "ωB97M-V": 3.44}, {"member": "HfF₄(100)", "note": "[Hf with 2 OCH₃] → [vacancy] + HfF₂(OCH₃)₂.", "r²SCAN+rVV10": 4.25, "HSE06-D3(BJ)": 3.8, "rev-vdW-DF2": 3.29, "RPBE": 1.04, "ωB97M-V": 4.29}, {"member": "HfF₄(100) with one added HfF₄ unit", "note": "[Hf with 2 OCH₃] → [vacancy] + HfF₂(OCH₃)₂. It starts from a rebuilt surface, 0.09 eV below the prepared one in r²SCAN+rVV10, in which the Hf atom has 6 F as neighbours. HSE06-D3(BJ), rev-vdW-DF2 and above all RPBE put the prepared surface below the rebuilt one, which shifts their values wherever only one side is rebuilt.", "r²SCAN+rVV10": 2.89, "HSE06-D3(BJ)": 2.25, "rev-vdW-DF2": 1.91, "RPBE": -0.53, "ωB97M-V": 2.94}, {"member": "amorphous HfF₄", "note": "[Hf with 2 OCH₃] → [vacancy] + HfF₂(OCH₃)₂. Its own record lists a doubt.", "r²SCAN+rVV10": 3.71, "HSE06-D3(BJ)": 3.39, "rev-vdW-DF2": 2.92, "ωB97M-V": 3.75}]}, {"quantity": "the energy of the whole removal from this site, in eV", "methods_and_checks": ["A model of a step in thermal atomic layer etching. Materials and reagents are varied systematically, so this pair needn't be a known or workable etch. Each value is the energy of its equation's right side less the left, so a large positive one is a very unfavourable step. What isn't in square brackets is a gas. Each gas is the one written molecule, though some would condense or form dimers, as those of Al and Ga do strongly. Plane-wave PAW DFT, with no zero-point terms. Learned potentials proposed the structures, r²SCAN+rVV10 converged them, and any other method is a single point on those. RPBE has no dispersion term, so can put a state that dispersion binds, as it does a large adsorbed molecule, far too high. This sort missed our check against the temperatures at which chlorosilanes and TiCl₄ begin to etch fluoride powders, which tests only an order. Over 17 cases, the energy of an atom's whole removal from one flat face in r²SCAN+rVV10 put 28 of 38 like pairs (74%) in the measured order, where the mark was 75% and chance gives 50%. Those cases rest on seven slabs, and no other ligand or sort of surface was tested. With two or more ligands on the atom, one search alone can miss a far lower form. "], "members": [{"member": "HfF₄(-111)", "note": "[surface] + 2 CH₃OH → [vacancy] + HfF₂(OCH₃)₂ + 2 HF. This slab ends otherwise than ZrF₄'s of the same face, with two terminal F on the site for one, so their difference isn't the element's.", "r²SCAN+rVV10": 3.77, "HSE06-D3(BJ)": 3.51, "rev-vdW-DF2": 3.1, "RPBE": 2.07, "ωB97M-V": 3.7}, {"member": "HfF₄(100)", "note": "[surface] + 2 CH₃OH → [vacancy] + HfF₂(OCH₃)₂ + 2 HF.", "r²SCAN+rVV10": 4.45, "HSE06-D3(BJ)": 3.94, "rev-vdW-DF2": 3.44, "RPBE": 1.72, "ωB97M-V": 4.44}, {"member": "HfF₄(100) with one added HfF₄ unit", "note": "[surface] + 2 CH₃OH → [vacancy] + HfF₂(OCH₃)₂ + 2 HF. It starts from a rebuilt surface, 0.09 eV below the prepared one in r²SCAN+rVV10, in which the Hf atom has 6 F as neighbours. HSE06-D3(BJ), rev-vdW-DF2 and above all RPBE put the prepared surface below the rebuilt one, which shifts their values wherever only one side is rebuilt.", "r²SCAN+rVV10": 3.02, "HSE06-D3(BJ)": 2.32, "rev-vdW-DF2": 2.02, "ωB97M-V": 3.02}, {"member": "amorphous HfF₄", "note": "[surface] + 2 CH₃OH → [vacancy] + HfF₂(OCH₃)₂ + 2 HF. Its own record lists a doubt.", "r²SCAN+rVV10": 3.8, "HSE06-D3(BJ)": 3.44, "rev-vdW-DF2": 2.98, "RPBE": 1.62, "ωB97M-V": 3.8}]}, {"quantity": "the energy to take up the last ligand from another reagent, in eV", "methods_and_checks": ["A model of a step in thermal atomic layer etching. Materials and reagents are varied systematically, so this pair needn't be a known or workable etch. Each value is the energy of its equation's right side less the left, so a large positive one is a very unfavourable step. What isn't in square brackets is a gas. Each gas is the one written molecule, though some would condense or form dimers, as those of Al and Ga do strongly. Plane-wave PAW DFT, with no zero-point terms. Learned potentials proposed the structures, r²SCAN+rVV10 converged them, and any other method is a single point on those. RPBE has no dispersion term, so can put a state that dispersion binds, as it does a large adsorbed molecule, far too high. This sort missed our check against the temperatures at which chlorosilanes and TiCl₄ begin to etch fluoride powders, which tests only an order. Over 17 cases, the energy of an atom's whole removal from one flat face in r²SCAN+rVV10 put 28 of 38 like pairs (74%) in the measured order, where the mark was 75% and chance gives 50%. Those cases rest on seven slabs, and no other ligand or sort of surface was tested. With two or more ligands on the atom, one search alone can miss a far lower form. "], "members": [{"member": "HfF₄(-111)", "note": "[Hf with 1 OCH₃] + Si(CH₃)₃(OCH₃) → [Hf with 2 OCH₃] + SiF(CH₃)₃. This slab ends otherwise than ZrF₄'s of the same face, with two terminal F on the site for one, so their difference isn't the element's.", "r²SCAN+rVV10": -0.32, "HSE06-D3(BJ)": -0.27, "rev-vdW-DF2": -0.28, "RPBE": 0.02, "ωB97M-V": -0.3}, {"member": "HfF₄(100)", "note": "[Hf with 1 OCH₃] + Si(CH₃)₃(OCH₃) → [Hf with 2 OCH₃] + SiF(CH₃)₃.", "r²SCAN+rVV10": -0.31, "HSE06-D3(BJ)": -0.28, "rev-vdW-DF2": -0.29, "RPBE": -0.08, "ωB97M-V": -0.3}, {"member": "HfF₄(100) with one added HfF₄ unit", "note": "[Hf with 1 OCH₃] + Si(CH₃)₃(OCH₃) → [Hf with 2 OCH₃] + SiF(CH₃)₃. It starts from a rebuilt surface, 0.09 eV below the prepared one in r²SCAN+rVV10, in which the Hf atom has 6 F as neighbours. HSE06-D3(BJ), rev-vdW-DF2 and above all RPBE put the prepared surface below the rebuilt one, which shifts their values wherever only one side is rebuilt.", "r²SCAN+rVV10": -0.41, "HSE06-D3(BJ)": -0.42, "ωB97M-V": -0.4}, {"member": "amorphous HfF₄", "note": "[Hf with 1 OCH₃] + Si(CH₃)₃(OCH₃) → [Hf with 2 OCH₃] + SiF(CH₃)₃. Its own record lists a doubt.", "r²SCAN+rVV10": -0.47, "HSE06-D3(BJ)": -0.43, "rev-vdW-DF2": -0.45, "RPBE": -0.2, "ωB97M-V": -0.47}]}, {"quantity": "the energy of the whole removal from this site by that reagent, in eV", "methods_and_checks": ["A model of a step in thermal atomic layer etching. Materials and reagents are varied systematically, so this pair needn't be a known or workable etch. Each value is the energy of its equation's right side less the left, so a large positive one is a very unfavourable step. What isn't in square brackets is a gas. Each gas is the one written molecule, though some would condense or form dimers, as those of Al and Ga do strongly. Plane-wave PAW DFT, with no zero-point terms. Learned potentials proposed the structures, r²SCAN+rVV10 converged them, and any other method is a single point on those. RPBE has no dispersion term, so can put a state that dispersion binds, as it does a large adsorbed molecule, far too high. This sort missed our check against the temperatures at which chlorosilanes and TiCl₄ begin to etch fluoride powders, which tests only an order. Over 17 cases, the energy of an atom's whole removal from one flat face in r²SCAN+rVV10 put 28 of 38 like pairs (74%) in the measured order, where the mark was 75% and chance gives 50%. Those cases rest on seven slabs, and no other ligand or sort of surface was tested. With two or more ligands on the atom, one search alone can miss a far lower form. "], "members": [{"member": "HfF₄(-111)", "note": "[surface] + 2 Si(CH₃)₃(OCH₃) → [vacancy] + HfF₂(OCH₃)₂ + 2 SiF(CH₃)₃. This slab ends otherwise than ZrF₄'s of the same face, with two terminal F on the site for one, so their difference isn't the element's.", "r²SCAN+rVV10": 2.67, "HSE06-D3(BJ)": 2.49, "rev-vdW-DF2": 2.09, "RPBE": 0.84, "ωB97M-V": 2.67}, {"member": "HfF₄(100)", "note": "[surface] + 2 Si(CH₃)₃(OCH₃) → [vacancy] + HfF₂(OCH₃)₂ + 2 SiF(CH₃)₃.", "r²SCAN+rVV10": 3.36, "HSE06-D3(BJ)": 2.92, "rev-vdW-DF2": 2.44, "RPBE": 0.49, "ωB97M-V": 3.4}, {"member": "HfF₄(100) with one added HfF₄ unit", "note": "[surface] + 2 Si(CH₃)₃(OCH₃) → [vacancy] + HfF₂(OCH₃)₂ + 2 SiF(CH₃)₃. It starts from a rebuilt surface, 0.09 eV below the prepared one in r²SCAN+rVV10, in which the Hf atom has 6 F as neighbours. HSE06-D3(BJ), rev-vdW-DF2 and above all RPBE put the prepared surface below the rebuilt one, which shifts their values wherever only one side is rebuilt.", "r²SCAN+rVV10": 1.92, "HSE06-D3(BJ)": 1.3, "ωB97M-V": 1.99}, {"member": "amorphous HfF₄", "note": "[surface] + 2 Si(CH₃)₃(OCH₃) → [vacancy] + HfF₂(OCH₃)₂ + 2 SiF(CH₃)₃. Its own record lists a doubt.", "r²SCAN+rVV10": 2.71, "HSE06-D3(BJ)": 2.42, "rev-vdW-DF2": 1.97, "ωB97M-V": 2.77}]}]}